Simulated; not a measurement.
{"formula": "BaEuCd4", "space_group": "P6/mmm", "property": "electric field gradients and quadrupole couplings", "method": {"name": "r²SCAN", "program": "dft", "known_error": "In our tests on 74 crystals, none a known magnet or with a U, 83 quadrupole couplings lay typically 10% from the measured ones, but small ones can be far off, and in four salts with nearly degenerate d orbitals Fe's Mössbauer splittings were mostly 1.6 to 3 times too large."}, "notes": ["The gradients are for atoms at rest. Vzz is the tensor's principal value of largest size. A coupling is the size of eQVzz/h, for the isotope's tabulated quadrupole moment Q (Stone, IAEA, INDC(NDS)-0833, 2021).", "Spin–orbit coupling is left out, which can move the gradients at and beside Eu. In our tests it moved some heavy elements' by next to nothing, and Bi's in Bi₂Se₃ by over half.", "We haven't compared a gradient at Eu with measurement, so the known error doesn't cover it.", "The gradients are those of the magnetic state, whose order, uneven filling of the orbitals or slight distortion can give a site a gradient or an asymmetry that the structure's symmetry forbids. Where it makes a site's atoms differ, the largest is given. An NQR line leaves out the hyperfine field of that order, which would split it.", "The remaining notes are on the crystal's structure and ground state.", "r²SCAN puts Eu's filled 4f levels too high, which narrows the gap of a compound of divalent Eu or closes it, and its volume can be 5% too small.", "r²SCAN can choose the wrong magnetic order in a metal."], "caution": "Some of these results are doubtful; see the notes after them.", "structure": {"cell": {"a": 5.11, "c": 7.999}, "sites": [["Ba", "1a", 0, 0, 0], ["Eu", "1b", 0, 0, 0.5], ["Cd", "4h", "1/3", "2/3", 0.2977]], "relaxed_in": "r²SCAN", "starting_structure": "a guess, made by putting other elements into another crystal's structure, and relaxing or resizing it with learned potentials"}, "values": {"sites": {"Ba": {"Vzz_1e21_V_per_m2": -1.77, "asymmetry": 0.34, "Vzz_axis": "along c (towards a neighbouring Eu)", "isotope": "137Ba", "quadrupole_coupling_size_MHz": 10.1, "highest_NQR_line_MHz": 5.14}, "Eu": {"Vzz_1e21_V_per_m2": 9.26, "asymmetry": 0.0, "isotope": "151Eu", "quadrupole_coupling_size_MHz": 202, "highest_NQR_line_MHz": 60.6}, "Cd": {"Vzz_1e21_V_per_m2": 12.4, "asymmetry": 0.05}}}, "ground_state": {"method": "r²SCAN", "program": "dft", "energy_above_hull_meV_per_atom": 0, "magnetic_order": "antiferromagnetic"}, "notes_on_the_results": {"notes": ["At Eu and Cd, a coarser mesh of k-points may change the gradient by up to a quarter, or by 0.04 × 10²¹ V/m² where it is small.", "The remaining notes are on the crystal's structure and ground state.", "A non-collinear magnetic order, of which none was calculated, is likely to be lower.", "In its magnetic order, a distortion strains the crystal by up to 0.3%, which is averaged out in the structure that is given."]}, "run_times": {"this_property": ["r²SCAN single point with electric field gradients, 2 runs (12 atoms, spin-polarised): 44 s (240 k-points) and 75 s (540 k-points) on 16 vCPUs (Intel Xeon)."]}}